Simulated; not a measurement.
{"formula": "Sr2CuAuP2", "space_group": "P-6m2", "property": "relaxed structure and formation energy", "method": {"name": "r²SCAN", "program": "dft", "known_error": "On compounds other than oxides and halides in our tests, it missed measured formation enthalpies by 0.06 eV per atom and volumes by 1.6% on average. Its competing phases and elements may have used any of our builds. Put on one zero, their energies agreed within 0.13 meV per atom in nine of ten, but about one magnetic run in fifty ended in another state."}, "notes": ["A learned potential took the relaxation's first steps, and DFT finished it. No distortion of lower symmetry was looked for, except any that an order of spins or orbitals brings, so the crystal may be unstable against one.", "The values with spin–orbit coupling rest on a further run, with no atom moved. All the others leave it out.", "The hull is built from a list of measured and predicted phases of these elements, in the same method. Most of those were relaxed by a learned potential and then loosely by DFT, which in a few left the potential's cell as it was.", "In our tests the cohesive energies of 22 transition metals missed by 0.4 eV per atom on average, and a compound carries its elements' errors in proportion.", "The states at the Fermi level are averaged over about 0.1 eV.", "A label such as P1 counts that element's sites, in the structure's order.", "The formation energy is relative to fcc Sr (ferromagnetic in r²SCAN, unlike the real metal; the moments lower that metal by about 8 meV per Sr atom), fcc Cu, fcc Au and black P (measured enthalpies usually start from red P or else from white P, which lies higher).", "Our list of phases has no other structure of this formula, so none was compared."], "values": {"formation_energy_eV_per_atom": -0.984, "energy_above_hull_meV_per_atom": 21, "cohesive_energy_eV_per_atom": 3.93, "band_gap_eV": 0.0, "states_at_fermi_level_per_eV_per_atom": 0.1, "unenhanced_sommerfeld_coefficient_mJ_per_K2_per_mol_of_atoms": 0.24, "density_g_per_cm3": 6.25, "volume_Å3_per_atom": 22.04, "magnetic_order": "none", "formation_energy_with_spin_orbit_eV_per_atom": -0.992, "band_gap_with_spin_orbit_eV": 0.0, "states_at_fermi_level_with_spin_orbit_per_eV_per_atom": 0.09, "dimensions_of_bonding": 3, "is_polar": false, "nearest_neighbours_Å": {"Au–P": 2.45, "Cu–P": 2.45, "Sr–Cu": 3.22}, "neighbours": {"Sr": "3 Cu at 3.22 Å, 6 P (3 at 3.22 and 3 at 3.26 Å) and 3 Au at 3.26 Å [SrP₆ octahedron, angles 81 to 98°]", "Cu": "3 P at 2.45 Å and 6 Sr at 3.22 Å [CuP₃ trigonal plane]", "Au": "3 P at 2.45 Å and 6 Sr at 3.26 Å [AuP₃ trigonal plane]", "P1": "3 Au at 2.45 Å and 6 Sr at 3.26 Å", "P2": "3 Cu at 2.45 Å and 6 Sr at 3.22 Å"}, "lowest_mixture_of_other_formulas": [{"formula": "SrAuP", "space_group": "P6_3/mmc", "share_of_atoms": 0.5, "formation_energy_eV_per_atom": -1.051, "structure_is_from": "the Materials Project"}, {"formula": "SrCuP", "space_group": "P6_3/mmc", "share_of_atoms": 0.5, "formation_energy_eV_per_atom": -0.958, "structure_is_from": "the Materials Project"}], "energy_above_that_mixture_meV_per_atom": 21}, "structure": {"cell": {"a": 4.235, "c": 8.511}, "sites": [["Sr", "2g", 0, 0, 0.2459], ["Cu", "1c", "1/3", "2/3", 0], ["Au", "1f", "2/3", "1/3", 0.5], ["P", "1d", "1/3", "2/3", 0.5], ["P", "1e", "2/3", "1/3", 0]], "relaxed_in": "r²SCAN", "before_relaxation": {"source": "a calculated one from the Open Quantum Materials Database", "space_group": "P-6m2", "cell": {"a": 4.252, "c": 8.556}, "sites": [["Sr", "2g", 0, 0, 0.245], ["Cu", "1c", "1/3", "2/3", 0], ["Au", "1f", "2/3", "1/3", 0.5], ["P", "1d", "1/3", "2/3", 0.5], ["P", "1e", "2/3", "1/3", 0]]}}, "notes_on_the_results": {"notes": ["Through its 6 P, Sr shares faces with 2 Sr, edges with 6 Sr, 3 Cu and 3 Au, and corners with 12 Sr (Sr–P–Sr 135 to 136°), 3 Cu and 3 Au. Through its 3 P, Cu shares edges with 6 Sr, and corners with 6 Sr and 6 Cu (Cu–P–Cu 120°). Through its 3 P, Au shares edges with 6 Sr, and corners with 6 Sr and 6 Au (Au–P–Au 120°).", "No lower state came from starting with parallel spins.", "It has no gap, as the valence and conduction bands overlap, by at least 0.26 eV.", "With spin–orbit coupling it has no gap, as the valence and conduction bands overlap by at least 0.18 eV. Without it there is none, as they overlap by at least 0.26 eV. The two overlaps come from different k-points, so a change in them needn't all be the coupling's."]}, "run_times": {"relaxation_and_ground_state": ["The learned potential PET-MAD, first guess at the structure, which DFT may not use (6 atoms): 14 s on 4 vCPUs (AMD EPYC).", "r²SCAN single point, 5 runs (6 atoms): from 9 s (324 k-points, light settings) to 20 s (864 k-points) on 4 vCPUs (AMD EPYC), summing to 65 s.", "r²SCAN relaxation (6 atoms, 405 k-points, 5 steps): 14 s on 4 vCPUs (AMD EPYC).", "r²SCAN relaxation (6 atoms, 864 k-points, 3 steps): 10 s on 16 vCPUs (AMD EPYC).", "r²SCAN single point with band energies, 2 runs (6 atoms, 405 k-points): 10 s (bands at 8 k-points) and 19 s (bands at 158 k-points) on 4 vCPUs (AMD EPYC).", "r²SCAN single point with band energies (6 atoms, 405 k-points, bands at 427 k-points): 11 s on 16 vCPUs (AMD EPYC).", "r²SCAN single point with density of states (6 atoms, 196 k-points, 1,568-point k-mesh for the density of states): 18 s on 4 vCPUs (AMD EPYC).", "r²SCAN+SOC single point with density of states (6 atoms, 196 k-points, 1,568-point k-mesh for the density of states): 17 s on 16 vCPUs (AMD EPYC).", "r²SCAN+SOC single point with band energies (6 atoms, 196 k-points, bands at 10 k-points): 20 s on 4 vCPUs (AMD EPYC).", "Together these used 21 vCPU-minutes."]}}